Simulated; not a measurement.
{"formula": "Nb5Cr4Ru", "space_group": "P4/mmm", "property": "Mössbauer parameters", "of": {"nucleus": "99Ru"}, "method": {"name": "r²SCAN", "program": "dft", "known_error": "In our tests its isomer shifts missed 11 measured ones by 0.06 mm/s on average, of a range of 1.9."}, "notes": ["The parameters are for atoms at rest. Velocities are for the γ ray of 89.4 keV. The coupling is eQVzz, for the excited level's tabulated quadrupole moment Q of +231 mb (Stone, IAEA, INDC(NDS)-0833, 2021).", "The hyperfine field rests on the calculated magnetic order, leaves out its orbital and dipolar parts, which can be as large, and isn't given as a value. In our tests on two oxides, with parallel spins, it was 0.9 and 2.9 times the measured one.", "The isomer shift is against Ru metal, from the density at the nucleus by a straight line that is fitted to the measured shifts of 11 sites. Four of those are complex ions, which we calculated in salts of our own choice. We haven't compared this nucleus's calculated couplings with measured ones.", "The gradients are those of the magnetic state, whose order, uneven filling of the orbitals or slight distortion can give a site a gradient or an asymmetry that the structure's symmetry forbids.", "The remaining notes are on the crystal's structure and ground state.", "r²SCAN puts the magnetic metals Cr, Fe and Co too low in energy beside many of their compounds, so one that has been made can seem unstable, most of all where that element is among its competing phases.", "r²SCAN can give a metal moments that are too large, or that the real one lacks, and can choose the wrong order."], "caution": "The crystal's structure or ground state is in some doubt; see the notes after the results.", "structure": {"cell": {"a": 3.107, "c": 15.592}, "sites": [["Nb", "1a", 0, 0, 0], ["Nb", "2g", 0, 0, 0.1997], ["Nb", "2g", 0, 0, 0.3953], ["Cr", "2h", 0.5, 0.5, 0.0993], ["Cr", "2h", 0.5, 0.5, 0.2992], ["Ru", "1d", 0.5, 0.5, 0.5]], "relaxed_in": "r²SCAN", "starting_structure": "a guess, made by putting other elements into a known structure and scaling its cell"}, "values": {"sites": {"Ru": {"isomer_shift_mm_per_s": 0.05, "quadrupole_coupling_mm_per_s": -0.15, "Vzz_1e21_V_per_m2": -1.91, "asymmetry": 0, "Vzz_axis": "along c", "contact_hyperfine_field_T": null}}}, "ground_state": {"method": "r²SCAN", "program": "dft", "energy_above_hull_meV_per_atom": 142, "magnetic_order": "ferromagnetic", "kind_of_order_is_decided_in_this_method": false}, "notes_on_the_results": {"notes": ["At Ru the calculation gives a contact hyperfine field of +3.9 T, counted as positive along the crystal's net spin moment.", "By Löwdin's projections, Ru's d orbitals hold 7.32 electrons, and dxy + dx²−y² − (dxz + dyz)/2 − dz² is +0.05, with z along the axis of Vzz. These counts move charge from anions to cations, so they compare only between sites with like neighbours, and to about 0.03 electron. A positive imbalance makes Vzz more positive, but uneven p orbitals, which aren't counted, often outweigh it.", "The remaining notes are on the crystal's structure and ground state.", "The magnetic order is undecided, since the lowest states are too close to rank with confidence."]}, "run_times": {"this_property": ["r²SCAN single point with electric field gradients, 2 runs (10 atoms, spin-polarised): 50 s (1,200 k-points) and 1.8 min (2,646 k-points) on 16 vCPUs (AMD EPYC).", "r²SCAN single point (10 atoms, 576 k-points, spin-polarised): 99 s on 4 vCPUs (AMD EPYC).", "Together these used 49 vCPU-minutes."]}}